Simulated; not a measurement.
{"formula": "Cs2KScBr6", "space_group": "Fm-3m", "property": "orbital make-up of the electronic states", "method": {"name": "r²SCAN+rVV10, with Löwdin's projections of the states", "program": "our DFT code", "known_error": "In our tests on 61 crystals, our DFT code and VASP agreed within 0.05 eV on a centre and 1 point on a share nine times in ten, but another choice of orbitals often changes a share by 10 to 60% of itself, and typically moves a centre by 0.1 eV, or by 0.3 for an early metal's d and 0.7 for a metal's p."}, "notes": ["Our DFT code projects the states on free atoms' orbitals, made orthogonal by Löwdin's method, and our own script averages over energy, so counts and shares are approximate.", "A shell's centre is the mean energy of the middle 80% of its filled states, over all its element's atoms, and its marks are the means around their 10% and 90% points. Its count includes its share of the bonds, so a formally empty shell has one too.", "Energies are from the valence-band top, and states are counted down to −17 eV. A shell may have gaps between its marks, so its centre is a mean and needn't be a level. Weight in a distant band can pull a mark far out, and the centre too.", "The shares of the highest filled and the lowest empty state are means over any states that are degenerate with them. Those within 0.3 eV can differ, since a flatter band nearby can outweigh that state.", "The rest of the states lies in shells that aren't named, such as most elements' outer s, or in no orbital, as between the atoms. Most metals' empty p shells aren't projected on, so their neighbours' counts and shares take in part of that weight.", "The empty d shell of Cs isn't projected on, so the other atoms' shares take in part of that weight.", "The d shell of Sc is wide enough to take in part of the neighbours' states, so its weight in the filled states can be too high.", "These states are calculated without spin–orbit coupling, which would split Br 4p and Cs 5p.", "The remaining notes are on the crystal's structure and ground state.", "The gap of a halide in r²SCAN+rVV10 is typically 25 to 35% too narrow, by our tests."], "values": {"filled_shells": {"Cs 5p": {"electrons_per_atom": 6.0, "centre_eV": -6.72, "lower_mark_eV": -6.8, "upper_mark_eV": -6.7}, "K 3p": {"electrons_per_atom": 6.0, "centre_eV": -11.66, "lower_mark_eV": -12.1, "upper_mark_eV": -11.6}, "Sc 3d": {"electrons_per_atom": 1.6, "centre_eV": null, "lower_mark_eV": null, "upper_mark_eV": -1.6}, "Br 4p": {"electrons_per_atom": 5.6, "centre_eV": -1.14, "lower_mark_eV": -2.1, "upper_mark_eV": -0.3}}, "shares_within_0.3_eV_of_the_valence_band_top_percent": {"Br 4p": 99, "the rest": 1}, "shares_within_0.3_eV_of_the_conduction_band_bottom_percent": {"Sc 3d": 86, "Br 4p": 9, "the rest": 5}, "shares_of_the_highest_filled_state_percent": {"Br 4p": 100}, "shares_of_the_lowest_empty_state_percent": {"Sc 3d": 86, "Br 4p": 5, "the rest": 9}}, "structure": {"cell": {"a": 11.372}, "sites": [["Cs", "8c", 0.25, 0.25, 0.25], ["K", "4a", 0, 0, 0], ["Sc", "4b", 0.5, 0.5, 0.5], ["Br", "24e", 0.2686, 0, 0]], "relaxed_in": "r²SCAN+rVV10", "starting_structure": "a calculated one from the Materials Project"}, "ground_state": {"method": "r²SCAN+rVV10", "program": "our DFT code", "energy_above_hull_meV_per_atom": 14, "magnetic_order": "none"}, "notes_on_the_results": {"notes": ["Part of Sc 3d lies far down, among the s bands, which pull its lower mark down to −8.7 eV, and can pull its centre too, which comes out at −1.94 eV, so neither is given as a value.", "The highest energy at which Cs 5p holds most of the states is −6.67 eV, and the next band begins 3.60 eV above that. The highest energy at which K 3p holds most of the states is −11.62 eV, and the next band begins 4.80 eV above that."]}, "run_times": {"this_property": ["Our DFT code, r²SCAN+rVV10 single point with density of states (10 atoms, 4×4×4 k-mesh, 9×9×9 k-mesh for the density of states): 16 s on 16 vCPUs (Intel Xeon)."]}}